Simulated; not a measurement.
{"formula": "Ba2SnAs2", "space_group": "P2_1/c", "property": "relaxed structure and formation energy", "method": {"name": "r²SCAN+rVV10", "program": "dft"}, "notes": ["A learned potential took the relaxation's first steps, and DFT finished it. No distortion of lower symmetry was looked for, except any that an order of spins or orbitals brings, so the crystal may be unstable against one.", "The values with spin–orbit coupling rest on a further run, with no atom moved. All the others leave it out.", "The hull is built from a list of measured and predicted phases of these elements, in the same method. Most of those were relaxed by a learned potential and then loosely by DFT, which in a few left the potential's cell as it was.", "A label such as Ba1 counts that element's sites, in the structure's order.", "The formation energy is relative to bcc Ba, grey Sn and grey As.", "Our list of phases has no other structure of this formula, so none was compared."], "caution": "Some of these results are doubtful; see the notes after them.", "values": {"formation_energy_eV_per_atom": -1.098, "energy_above_hull_meV_per_atom": 12, "cohesive_energy_eV_per_atom": 3.91, "band_gap_eV": 0.61, "gap_is_direct": false, "least_direct_gap_eV": 0.65, "density_g_per_cm3": 5.44, "volume_Å3_per_atom": 33.17, "magnetic_order": "none", "formation_energy_with_spin_orbit_eV_per_atom": -1.099, "band_gap_with_spin_orbit_eV": 0.61, "least_direct_gap_with_spin_orbit_eV": 0.64, "dimensions_of_bonding": 3, "is_polar": false, "nearest_neighbours_Å": {"Sn–As": 2.59, "Ba–As": 3.23}, "neighbours": {"Ba1": "6 As at 3.28 to 3.50 Å [BaAs₆ octahedron, angles 84 to 98°]", "Ba2": "5 As at 3.23 to 3.71 Å, 2 Sn at 3.44 and 3.48 Å and 1 Ba at 3.56 Å [1 more As at 4.04 Å]", "Sn": "2 As at 2.59 and 2.60 Å (125° apart) and 1 Sn at 2.88 Å [1 more As at 3.71 Å]", "As1": "1 Sn at 2.59 Å and 5 Ba at 3.23 to 3.48 Å", "As2": "1 Sn at 2.60 Å and 6 Ba at 3.29 to 3.71 Å"}, "lowest_mixture_of_other_formulas": [{"formula": "Ba3SnAs3", "space_group": "P2_1/c", "share_of_atoms": 0.7, "formation_energy_eV_per_atom": -1.179, "structure_is_by_analogy": true}, {"formula": "Ba3Sn2As4", "space_group": "P2_1/c", "share_of_atoms": 0.225, "formation_energy_eV_per_atom": -1.022, "structure_is_from": "the Materials Project"}, {"formula": "BaSn2", "space_group": "P-3m1", "share_of_atoms": 0.075, "formation_energy_eV_per_atom": -0.726, "structure_is_from": "the Materials Project"}], "energy_above_that_mixture_meV_per_atom": 12}, "structure": {"cell": {"a": 8.941, "b": 9.79, "c": 7.849, "beta": 105.09}, "sites": [["Ba", "4e", 0.0084, 0.1351, 0.2575], ["Ba", "4e", 0.4569, 0.6584, 0.0883], ["Sn", "4e", 0.3481, 0.0544, 0.9885], ["As", "4e", 0.2203, 0.6134, 0.6629], ["As", "4e", 0.2428, 0.1144, 0.6567]], "relaxed_in": "r²SCAN+rVV10", "before_relaxation": {"source": "a calculated one from the Open Quantum Materials Database", "space_group": "P2_1/c", "cell": {"a": 9.053, "b": 9.88, "c": 7.94, "beta": 105.21}, "sites": [["Ba", "4e", 0.0087, 0.1342, 0.2565], ["Ba", "4e", 0.4516, 0.6593, 0.0881], ["Sn", "4e", 0.3479, 0.0582, 0.9906], ["As", "4e", 0.2186, 0.6129, 0.6627], ["As", "4e", 0.2433, 0.1164, 0.6557]]}}, "notes_on_the_results": {"notes": ["With a gap as narrow as this crystal's, r²SCAN+rVV10 can put the wrong valley lowest, as it does in Ge.", "Through its 6 As, Ba1 shares edges with 10 Ba, and corners with 7 Ba (Ba–As–Ba 127 to 175°). Through its 5 As, Ba2 shares edges with 7 Ba, and corners with 9 Ba (Ba–As–Ba 102 to 175°). That count leaves out Sn.", "The relaxed crystal is itself among the listed phases, one built by analogy with a form of Ba₂GeAs₂.", "No moments survive from a start with parallel spins.", "The band gap is indirect, from a point near k = (0.35, 0, −0.22) to a point near k = (0.27, 0, 0.4). At their nearest, the two edges' k-points lie 0.28 Å⁻¹ apart. The least direct gap lies at a point near k = (0.38, 0, −0.29). Here k is in the reciprocal axes of the conventional cell.", "At its size, the gap in r²SCAN+rVV10 is typically 20 to 40% too narrow, by our tests, and can be under half the real one."], "on_the_method": {"known_error": "On compounds with a large volume per atom in our tests, it missed measured formation enthalpies by 0.06 eV per atom and volumes by 1.7% on average. Its competing phases and elements may have used any of our builds. Put on one zero, their energies agreed within 0.13 meV per atom in nine of ten, but about one magnetic run in fifty ended in another state."}}, "run_times": {"relaxation_and_ground_state": ["The learned potential PET-MAD, first guess at the structure, which DFT may not use (20 atoms): 15 s on 4 vCPUs (AMD EPYC).", "r²SCAN+rVV10 single point, 2 runs (20 atoms): 12 s (16 k-points, spin-polarised) and 15 s (60 k-points) on 16 vCPUs (AMD EPYC).", "r²SCAN+rVV10 single point (20 atoms, 24 k-points): 30 s on 4 vCPUs (AMD EPYC).", "r²SCAN+rVV10 relaxation (20 atoms, 36 k-points, 5 steps): 17 s on 16 vCPUs (AMD EPYC).", "r²SCAN+rVV10 single point with band energies, 2 runs (20 atoms, 36 k-points): 18 s (bands at 31 k-points) and 31 s (bands at 90 k-points) on 16 vCPUs (AMD EPYC).", "r²SCAN+rVV10+SOC single point with band energies (20 atoms, 24 k-points, bands at 16 k-points): 39 s on 16 vCPUs (AMD EPYC).", "Together these used 38 vCPU-minutes."]}}